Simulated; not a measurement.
{"formula": "AgZnInF6", "space_group": "P-31c", "property": "Seebeck coefficient against doping and temperature", "of": {"carriers": "holes"}, "method": {"name": "Boltzmann equation at a constant relaxation time, on r²SCAN's bands with spin–orbit coupling", "program": "The DFT code and BoltzTraP2 26.3.1", "known_error": "In our only tests with gaps over 1 eV in r²SCAN, on three oxides and TiCoSb, whose gaps reach 2.2 eV, it fell short of all 14 measured coefficients, typically by a third. Our checks add no k-points between the lines that a note describes, so a value can occasionally be off by several times what they show, above all where many bands cross near an edge, as in a supercell."}, "notes": ["Each mass is that of one parabolic band with as many holes and the same conductivity or Seebeck coefficient.", "The values without an axis are for grains of all orientations side by side.", "While one sign of carrier conducts, the coefficient depends on how the relaxation time changes with energy, and not on its length. The second set of values has scattering in proportion to the density of states, which in doped crystals missed measurements by more, nearly always falling short, and sometimes had the wrong sign.", "Doping only moves the Fermi level in the static crystal's bands, which is crude at 10²¹ per cm³. Phonon drag and polarons are left out, and whether the crystal can be so doped or so heated isn't calculated.", "The remaining notes are on the crystal's structure and ground state.", "r²SCAN puts Cu's and Ag's filled d levels too high, so such a compound's gap is typically 1 to 2 eV too narrow, and can close."], "caution": "Some of these results are doubtful; see the notes after them.", "values": {"net_doping_per_cm3": [1e+18, 1e+19, 1e+20, 1e+21], "seebeck_coefficient_microvolt_per_K": {"300 K": [809, 611, 412, 213], "600 K": [852, 654, 455, 256], "900 K": [869, 671, 472, 272]}, "seebeck_coefficient_with_scattering_by_density_of_states_microvolt_per_K": {"300 K": [789, 590, 392, 193], "600 K": [843, 645, 446, 247], "900 K": [812, 668, 470, 270]}, "seebeck_coefficient_by_axis_microvolt_per_K": {"a": {"300 K": [806, 607, 409, 209], "600 K": [849, 651, 452, 252], "900 K": [866, 668, 470, 270]}, "c": {"300 K": [null, null, null, null], "600 K": [null, null, null, null], "900 K": [null, null, null, null]}}, "conductivity_over_relaxation_time_1e18_per_ohm_m_s": {"300 K": [0.0039, 0.039, 0.39, 3.6], "600 K": [null, null, null, null], "900 K": [null, null, null, null]}, "conductivity_over_relaxation_time_by_axis_1e18_per_ohm_m_s": {"a": {"300 K": [0.0037, 0.037, 0.36, 3.4], "600 K": [0.002, 0.02, 0.2, 1.9], "900 K": [0.0014, 0.014, 0.13, 1.3]}, "c": {"300 K": [null, null, null, null], "600 K": [null, null, null, null], "900 K": [null, null, null, null]}}, "fermi_level_below_the_valence_band_top_eV": {"300 K": [-0.2, -0.14, -0.08, -0.01], "600 K": [-0.44, -0.32, -0.2, -0.08], "900 K": [-0.7, -0.52, -0.34, -0.16]}, "conductivity_mass_in_electron_masses": {"300 K": [7.2, 7.2, 7.2, 7.7], "600 K": [null, null, null, null], "900 K": [null, null, null, null]}, "seebeck_mass_in_electron_masses": {"300 K": [12, 12, 11, 11], "600 K": [8.1, 8.0, 8.0, 7.7], "900 K": [6.1, 6.1, 6.1, 5.9]}, "highest_power_factor_over_relaxation_time_1e10_W_per_m_K2_s": {"300 K": 16, "600 K": null, "900 K": null}, "doping_at_that_power_factor_per_cm3": {"300 K": 1e+21, "600 K": null, "900 K": null}, "seebeck_coefficient_at_that_power_factor_microvolt_per_K": {"300 K": 213, "600 K": null, "900 K": null}, "gap_of_these_bands_eV": 1.95}, "structure": {"cell": {"a": 5.514, "c": 9.975}, "sites": [["Ag", "2b", 0, 0, 0], ["Zn", "2c", "1/3", "2/3", 0.25], ["In", "2d", "2/3", "1/3", 0.25], ["F", "12i", 0.0069, 0.3722, 0.1404]], "relaxed_in": "r²SCAN", "starting_structure": "a calculated one from the Alexandria database"}, "ground_state": {"method": "r²SCAN", "program": "dft", "energy_above_hull_meV_per_atom": 37, "magnetic_order": "none"}, "notes_on_the_results": {"notes": ["The holes are so heavy that they may hop rather than move in bands, which the calculation assumes.", "The bands have a gap of 1.95 eV, against a gap of 2.02 eV without spin–orbit coupling.", "Within 0.3 eV of their top, the valence bands have maxima at Γ (one valley, shared by 2 bands), at a point near k = (0.33, 0.33, 0.31) (2 valleys, 0.03 eV lower), at A (one valley, 0.09 eV lower), at L (3 valleys, 0.16 eV lower) and further off at other points. Here k is in the reciprocal axes of the conventional cell. Valleys with a barrier of under 15 meV between them count as one. Where two bands cross, the interpolation can make the crossing look like a valley.", "The sums count the calculated bands' states within 1.2 eV of the band edges, with BoltzTraP2's limit on the Fermi function's argument (fd._FD_XMAX) set to 60. For the second set, our script finds the mean squared velocity at each energy in bins of 0.005 meV, on up to eight randomly shifted k-meshes.", "BoltzTraP2 interpolated the bands from 150 k-points that symmetry leaves distinct, and misses further points near the edges by about 2 meV. The crystal's lattice planes lie up to 10.0 Å apart, so each k-point near a band edge was put on a line of 16 across the zone, at right angles to those planes. As a check, the sums were repeated with lines of half as many, and with a Fourier series that is smoother from one line to the next, each time with other random shifts. That changes the given tables of Seebeck coefficients and conductivities by 4% or less, with a coefficient's size taken as at least 86 μV/K and at most 500. Any that it changes by over 5%, or doesn't give, is null, as is an axis's coefficient wherever its conductivity is. So is any mass or power factor that rests on one, or itself changes by over 10%, or whose best doping isn't settled.", "At 900 K and light doping, the undoped crystal's own electrons and holes shrink the second set's values. Those values then hang on the gap.", "The highest power factor is sought among the dopings of 10¹⁷ to 10²¹ per cm³ that give the coefficient the carriers' own sign, and leave the Fermi level within 0.5 eV of the gap. At 300 K it is still rising at one of those limits."]}, "run_times": {"this_property": ["r²SCAN+SOC single point with band energies, 2 runs (18 atoms, 48 k-points): 13 s (bands at 28 k-points) and 24 s (bands at 44 k-points) on 16 vCPUs.", "r²SCAN+SOC single point with band energies (18 atoms, 48 k-points, bands at 112 k-points): 93 s on 16 vCPUs (Intel Xeon).", "BoltzTraP2, band interpolation and Boltzmann transport, 3 runs (18 atoms, 12 bands): from 17 s (78 irreducible k-points) to 24 s (150 irreducible k-points) on 4 vCPUs (AMD EPYC), summing to 64 s.", "BoltzTraP2, band interpolation and search for valleys (18 atoms, 12 bands, 44 irreducible k-points): 2 s on 4 vCPUs (AMD EPYC).", "Together these used 39 vCPU-minutes."]}}